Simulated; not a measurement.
{"formula": "Rh2PdPt", "space_group": "P4mm", "property": "plasma frequency and Fermi velocity", "method": {"name": "r²SCAN", "program": "The DFT code and BoltzTraP2 26.3.1", "known_error": "In our tests on 28 metals, its plasma frequencies missed the measured ones by 13% in the median and were mostly too high, most of all in the magnets Fe and FeSn, at 1.7 and 2.6 times the measured."}, "notes": ["BoltzTraP2 interpolated the bands from 767 irreducible k-points. The sums over the Fermi surface are at 300 K, without spin–orbit coupling. The plasma frequency is Drude's, unscreened. All electrons are taken to have one mean free path λ, which isn't calculated. Correlations that make electrons heavier are left out."], "values": {"plasma_frequency_eV": 6.59, "rms_fermi_velocity_1e5_m_per_s": 3.97, "resistivity_times_mean_free_path_1e-16_ohm_m2": 5.14, "lowest_plasma_frequency_eV": 5.91, "highest_plasma_frequency_eV": 6.91, "resistivity_times_mean_free_path_along_best_axis_1e-16_ohm_m2": 4.63, "resistivity_times_mean_free_path_along_worst_axis_1e-16_ohm_m2": 6.61}, "structure": {"cell": {"a": 2.728, "c": 7.745}, "sites": [["Rh", "1a", 0, 0, 0], ["Rh", "1b", 0.5, 0.5, 0.2314], ["Pd", "1a", 0, 0, 0.484], ["Pt", "1b", 0.5, 0.5, 0.7485]], "relaxed_in": "r²SCAN", "starting_structure": "a calculated one from the Alexandria database"}, "ground_state": {"method": "r²SCAN", "program": "dft", "energy_above_hull_meV_per_atom": 25, "magnetic_order": "none", "kind_of_order_is_decided_in_this_method": false}, "notes_on_the_results": {"notes": ["The plasma frequency is 6.91 eV in the ab plane and 5.91 along c, with a root mean square of 6.59. On their own k-mesh, these sums have 1.52 states per eV and atom at the Fermi level.", "The resistivity times λ is 4.63 × 10⁻¹⁶ Ω m² in the ab plane and 6.61 along c, with a harmonic mean of 5.14."]}, "run_times": {"this_property": ["r²SCAN single point with band energies, 5 runs (4 atoms, 768 k-points): from 10 s (bands at 126 k-points) to 23 s (bands at 767 k-points) on 4 vCPUs (AMD EPYC), summing to 88 s.", "BoltzTraP2, band interpolation and Boltzmann transport, 3 runs (4 atoms, 11 bands): from 15 s (315 irreducible k-points) to 24 s (767 irreducible k-points) on 4 vCPUs (AMD EPYC), summing to 55 s.", "Together these used 9.5 vCPU-minutes."]}}